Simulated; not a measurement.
{"formula": "LiPb2SbSe4", "space_group": "Imma", "property": "electric field gradients and quadrupole couplings", "method": {"name": "r²SCAN+rVV10", "program": "dft", "known_error": "In our tests on 74 crystals, 83 quadrupole couplings of various elements lay typically 10% from the measured ones, and within 25% four times in five, though small ones can be far off."}, "notes": ["The gradients are for atoms at rest. Vzz is the tensor's principal value of largest size. A coupling is the size of eQVzz/h, for the isotope's tabulated quadrupole moment Q (Stone, IAEA, INDC(NDS)-0833, 2021). A site's number counts its element's sites in the structure's order.", "Spin–orbit coupling is left out, which can move the gradients at and beside Pb and Sb. In our tests it moved some heavy elements' by next to nothing, and Bi's in Bi₂Se₃ by over half.", "We haven't compared a gradient at Pb1 and Pb2 with measurement, so the known error doesn't cover it.", "The remaining notes are on the crystal's structure and ground state.", "The ground state's two gaps alone don't show whether spin–orbit coupling has inverted the bands."], "caution": "Some of these results are doubtful; see the notes after them.", "values": {"sites": {"Li": {"Vzz_1e21_V_per_m2": -0.02}, "Pb1": {"Vzz_1e21_V_per_m2": 8.17, "asymmetry": 0.08}, "Pb2": {"Vzz_1e21_V_per_m2": -8.87, "asymmetry": 0.28}, "Sb": {"Vzz_1e21_V_per_m2": -6.79, "asymmetry": 0.08, "Vzz_axis": "towards a neighbouring Se", "isotope": "121Sb", "quadrupole_coupling_size_MHz": 89.1, "highest_NQR_line_MHz": 26.7}, "Se1": {"Vzz_1e21_V_per_m2": -17.0, "asymmetry": 0.03}, "Se2": {"Vzz_1e21_V_per_m2": 17.4, "asymmetry": 0.16}}}, "structure": {"cell": {"a": 8.332, "b": 8.434, "c": 11.708}, "sites": [["Li", "4a", 0, 0, 0], ["Pb", "4b", 0, 0, 0.5], ["Pb", "4c", 0.25, 0.25, 0.25], ["Sb", "4d", 0.25, 0.25, 0.75], ["Se", "8h", 0, 0.0126, 0.7618], ["Se", "8i", 0.2346, 0.25, 0.9933]], "relaxed_in": "r²SCAN+rVV10", "starting_structure": "a calculated one from the Alexandria database"}, "ground_state": {"method": "r²SCAN+rVV10", "program": "dft", "energy_above_hull_meV_per_atom": 30, "magnetic_order": "none"}, "notes_on_the_results": {"notes": ["Among the atoms of Sb, Vzz lies along 2 different directions.", "By Löwdin's projections, Sb's p orbital along the axis of Vzz holds 0.83 electrons, and the two across it 0.79 each on average. These counts move charge from anions to cations, so they compare only between sites with like neighbours, and to about 0.03 electron. In our tests an imbalance of under 0.2 electron followed the gradient poorly.", "At Li, Pb1, Pb2, Se1 and Se2, a coarser mesh of k-points may change the gradient by up to a quarter, or by 0.04 × 10²¹ V/m² where it is small.", "At Li the asymmetry comes out as 0.47, and 7Li's coupling and highest NQR line as 0.018 and 0.009 MHz. Only Vzz is given as a value, and it shows only that the gradient is near zero, since in a metal so small a one may be mostly the k-mesh's noise.", "The remaining notes are on the crystal's structure and ground state.", "The ground state's bands, in r²SCAN+rVV10, touch or overlap only slightly, and that functional can close a real gap."]}, "run_times": {"this_property": ["r²SCAN+rVV10 single point with electric field gradients, 2 runs (16 atoms): 19 s (6×6×6 k-mesh) and 34 s (8×8×8 k-mesh) on 16 vCPUs (Intel Xeon).", "r²SCAN+rVV10 single point (16 atoms, 6×6×6 k-mesh): 28 s on 16 vCPUs (Intel Xeon).", "Together these used 22 vCPU-minutes."]}}